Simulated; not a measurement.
{"formula": "As2SeS2", "space_group": "P2_1/c", "property": "large polarons", "method": {"name": "r²SCAN+rVV10, by Fröhlich's model and Feynman's solution of it, from the band masses, the Born charges and the vibrations at Γ, with the response to a field in r²SCAN", "program": "dft", "known_error": "In our tests on six simple semiconductors and halides, the electrons' coupling lay within 20% of the value that follows from measurements in five (listed by Devreese, arXiv:cond-mat/0004497) and was half of it in CuCl (whose measured phonon we took from memory), and holes, edges of d or f bands and compounds of Pb, Bi or Po weren't tested."}, "notes": ["Spin–orbit coupling is left out. Where an edge is made of the levels of As or Se, other than s levels, it can change that carrier's mass severalfold, and the other values change with the mass.", "Masses are in electron masses, at the polar phonons' energy from each band edge, and α is the Fröhlich coupling. The model leaves out short-range forces, which can trap a carrier whatever its α.", "Here k is in the reciprocal vectors of the cell that is given.", "The remaining notes are on the crystal's structure and ground state.", "The gap in r²SCAN+rVV10 is typically 20 to 30% too narrow, by our tests."], "caution": "Some of these results are doubtful; see the notes after them.", "structure": {"cell": {"a": 4.483, "b": 9.459, "c": 11.922, "beta": 107.48}, "sites": [["As", "4e", 0.053, 0.1288, 0.2786], ["As", "4e", 0.288, 0.673, 0.9832], ["Se", "4e", 0.1803, 0.0825, 0.6633], ["S", "4e", 0.0603, 0.7044, 0.5987], ["S", "4e", 0.3688, 0.6313, 0.3831]], "relaxed_in": "r²SCAN+rVV10", "starting_structure": "a calculated one from the Materials Project"}, "values": {"electron_frohlich_coupling": 0.691, "electron_polaron_binding_meV": 18, "electron_polaron_mass_m_e": 0.66, "hole_frohlich_coupling": null, "hole_polaron_binding_meV": null, "hole_polaron_mass_m_e": null, "mean_longitudinal_polar_phonon_meV": 26}, "ground_state": {"method": "r²SCAN+rVV10", "program": "dft", "energy_above_hull_meV_per_atom": 20, "magnetic_order": "none"}, "notes_on_the_results": {"notes": ["ε∞ is 8.29 and ε₀ is 11.8, and 1/ε∞ − 1/ε₀, as a mean over directions, is 0.0350. The longitudinal polar modes that screen most lie between 12 and 45 meV. One mean stands for them only roughly.", "Electrons, at Γ: the conductivity mass is 0.57, and α uses ⟨√m⟩² = 0.66. Summed over the polar modes, α is 0.69, and with a mean phonon of 26 meV the length √(ħ/2mω) is 15.0 Å. The polaron is bound by 17.9 meV, and its mass is 0.66. With the band's anisotropy, the coupling is taken to add to the polaron's mass as α = 0.81 would in a round band. By direction and band, the masses run from about 0.28 to 1.2 or more, so one mass stands for them only roughly.", "Holes, at the zone-boundary point k = (0.5, 0, 0): the conductivity mass is 0.70, and α uses ⟨√m⟩² = 0.78. Summed over the polar modes, α is 0.73, and with a mean phonon of 25 meV the length √(ħ/2mω) is 13.9 Å. The polaron is bound by 18.7 meV, and its mass is 0.81. With the band's anisotropy, the coupling is taken to add to the polaron's mass as α = 0.85 would in a round band. By direction and band, the masses run from about 0.38 to 1.6 or more, so one mass stands for them only roughly. None of these numbers for the holes counts as a value, since in r²SCAN+rVV10 another valley at a point near k = (0.2, 0, −0.46), or a flat stretch of the band, lies within 0.05 eV of their edge, and the model leaves that out.", "With so narrow a calculated gap, ε∞ and a light band's mass can be far off, and the polarons' values with them.", "The remaining notes are on the crystal's structure and ground state.", "The crystal's relaxation moved far from the starting structure.", "The crystal lies 20 meV per atom above another structure of this formula, one from our own calculations in space group P2_1/c too but with its atoms arranged differently."]}, "run_times": {"this_property": ["r²SCAN+rVV10 finite-difference Γ-point phonons with their ground state (20 atoms, 48 k-points): 6.8 min on 16 vCPUs (AMD EPYC).", "r²SCAN DFPT permittivity and Born charges with their ground state (20 atoms, 48 k-points, further k-points of its own for the field's response): 2.2 min on 16 vCPUs (AMD EPYC).", "r²SCAN+rVV10 single point with band energies, 5 runs (20 atoms, 20 k-points): from 7 s (bands at 15 k-points) to 27 s (bands at 105 k-points) on 16 vCPUs (AMD EPYC), summing to 75 s.", "Together these used 2.7 vCPU-hours."]}}